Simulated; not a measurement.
{"formula": "Cs2SO4", "space_group": "Pnma", "property": "the electronic and static permittivities, Born charges and optical vibrations at Γ", "method": {"name": "the dielectric response, starting from the crystal as relaxed in r²SCANh", "program": "our DFT code", "run_in": "r²SCANh", "as_run": ["Our DFT code calculated the response to a field and the vibrations at Γ by perturbation theory in r²SCANh, for the relaxed crystal. The force constants come from a coarser k-mesh than usual, and are corrected by the change that r²SCAN shows between the two."], "by_quantity": ["birefringence: r²SCANh, of the electrons alone, at long wavelengths; in size", "refractive index: r²SCANh, of the electrons alone, at long wavelengths"], "in_general": "Perturbation theory gives the electronic permittivity and, except in most magnets, the Born charges. Where it can't take the ground state's functional, another stands in. Harmonic vibrations give the ions' part. Against measurements, r²SCAN's electronic permittivity was typically 5% off (HSE06's 2%), at worst 31% high or 66% low, and the top frequency 3%. Across 120 crystals, r²SCAN's static permittivity was typically 4% off below 20, and 21% above. Our DFT code gives the electrons' response and force constants. A repeat uses VASP. Our own scripts take slopes where runs give only forces or Berry phases, impose symmetry and sum rules, find the modes, and apply Gonze and Lee's formulas."}, "notes": ["Our DFT code calculated the response to a field and the vibrations at Γ by perturbation theory in r²SCANh, for the relaxed crystal. The force constants come from a coarser k-mesh than usual, and are corrected by the change that r²SCAN shows between the two."], "values": {"electronic_permittivity": 2.43, "static_permittivity": 6.6, "refractive_index": 1.558, "birefringence": 0.005, "lowest_optical_vibration_at_Γ_in_cm⁻¹": 39, "highest_vibration_at_Γ_without_the_longitudinal_shift_in_cm⁻¹": 1157, "highest_vibration_at_Γ_with_the_longitudinal_shift_in_cm⁻¹": 1175}, "structure": {"cell": {"a": 8.262, "b": 6.25, "c": 10.946}, "sites": [["Cs", "4c", 0.0122, 0.25, 0.1986], ["Cs", "4c", 0.3259, 0.25, 0.9085], ["S", "4c", 0.2589, 0.25, 0.5827], ["O", "4c", 0.2032, 0.25, 0.4538], ["O", "4c", 0.4374, 0.25, 0.5881], ["O", "8d", 0.1951, 0.0566, 0.6444]], "relaxed_in": "r²SCANh", "starting_structure": "a measured one from the Crystallography Open Database"}, "notes_on_the_results": {"notes": ["Electronic permittivity ε∞, with the ions held: 2.42 along a, 2.43 along b and 2.43 along c, with a mean of 2.43. Well below the gap and above the vibrations, the mean gives a refractive index of 1.558, and the birefringence is 0.005.", "Born charges in e, as means over directions: Cs1 +1.39, Cs2 +1.35, S +3.34, O1 −1.54 (principal values −2.29, −1.19 and −1.13), O2 −1.47 (principal values −2.24, −1.12 and −1.07), O3 −1.54 (principal values −2.33, −1.16 and −1.12).", "Static permittivity, with the ions free and the cell held: 6.38 along a, 6.94 along b and 6.52 along c, with a mean of 6.61. Of the 4.19 that the ions add to the mean, 1.06 comes from the vibration at 107 cm⁻¹ (kinetic energy 50% O, 27% Cs and 23% S), 0.86 from that at 97 cm⁻¹ (63% O, 22% Cs and 15% S) and 0.71 from that at 86 cm⁻¹ (73% O, 17% Cs and 11% S). The lowest vibration that adds 0.1 or more is at 70 cm⁻¹ (95% Cs), and adds 0.11. The polar vibrations' mean frequency, weighted by what each adds and taken over inverse squares, is 103 cm⁻¹. That leaves out those under 69 cm⁻¹, which together add only 0.09.", "Optical vibrations at Γ, without the longitudinal shift, run from 39 to 1157 cm⁻¹, and number 81. The lowest one's kinetic energy is 79% Cs and 17% O, and the highest one's 54% O and 46% S. With the field that a long polar wave brings, the highest frequency in any direction is 1175 cm⁻¹."]}, "run_times": {"this_calculation": ["Our DFT code, r²SCANh DFPT Γ-point phonons with their ground state (28 atoms, 8 k-points): 36 min on 32 vCPUs (Intel Xeon).", "Our DFT code, r²SCAN DFPT Γ-point phonons with their ground state, 2 runs (28 atoms): 27 s (8 k-points) and 46 s (24 k-points) on 16 vCPUs (AMD EPYC).", "Our DFT code, r²SCANh single point (28 atoms, 8 k-points): 18 s on 16 vCPUs (AMD EPYC).", "Our DFT code, r²SCANh DFPT permittivity and Born charges with their ground state (28 atoms, 8 k-points): 6.2 min on 32 vCPUs (Intel Xeon).", "Together these used 23 vCPU-hours."]}}